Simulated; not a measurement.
{"formula": "Sc5PdCu4", "space_group": "P4/mmm", "property": "plasma frequency and Fermi velocity", "method": {"name": "r²SCAN", "program": "The DFT code and BoltzTraP2 26.3.1", "known_error": "In our tests on 28 metals, its plasma frequencies missed the measured ones by 13% in the median and were mostly too high, most of all in the magnets Fe and FeSn, at 1.7 and 2.6 times the measured."}, "notes": ["BoltzTraP2 interpolated the bands from 795 irreducible k-points. The sums over the Fermi surface are at 300 K, without spin–orbit coupling. The plasma frequency is Drude's, unscreened. All electrons are taken to have one mean free path λ, which isn't calculated. Correlations that make electrons heavier are left out."], "structure": {"cell": {"a": 3.247, "c": 16.248}, "sites": [["Sc", "1a", 0, 0, 0], ["Sc", "2g", 0, 0, 0.1987], ["Sc", "2g", 0, 0, 0.397], ["Pd", "1d", 0.5, 0.5, 0.5], ["Cu", "2h", 0.5, 0.5, 0.0982], ["Cu", "2h", 0.5, 0.5, 0.2985]], "relaxed_in": "r²SCAN", "starting_structure": "a calculated one from the Alexandria database"}, "values": {"plasma_frequency_eV": 4.92, "rms_fermi_velocity_1e5_m_per_s": 5.04, "resistivity_times_mean_free_path_1e-16_ohm_m2": 10.6, "lowest_plasma_frequency_eV": 4.01, "highest_plasma_frequency_eV": 5.32, "resistivity_times_mean_free_path_along_best_axis_1e-16_ohm_m2": 9.1, "resistivity_times_mean_free_path_along_worst_axis_1e-16_ohm_m2": 16.1}, "ground_state": {"method": "r²SCAN", "program": "dft", "energy_above_hull_meV_per_atom": 2, "magnetic_order": "none"}, "notes_on_the_results": {"notes": ["The plasma frequency is 5.32 eV in the ab plane and 4.01 along c, with a root mean square of 4.92. On their own k-mesh, these sums have 0.63 states per eV and atom at the Fermi level.", "The resistivity times λ is 9.10 × 10⁻¹⁶ Ω m² in the ab plane and 16.1 along c, with a harmonic mean of 10.6."]}, "run_times": {"this_property": ["r²SCAN single point with band energies (10 atoms, 288 k-points, bands at 56 k-points): 16 s on 4 vCPUs (AMD EPYC).", "r²SCAN single point with band energies, 6 runs (10 atoms, 288 k-points): from 10 s (bands at 128 k-points) to 22 s (bands at 795 k-points) on 16 vCPUs (AMD EPYC), summing to 1.7 min.", "BoltzTraP2, band interpolation and Boltzmann transport, 4 runs (10 atoms, 9 bands): from 8 s (304 irreducible k-points) to 11 s (795 irreducible k-points) on 4 vCPUs (AMD EPYC), summing to 37 s.", "Together these used 31 vCPU-minutes."]}}